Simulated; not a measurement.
{"material": "amorphous Al₀.₆Ta₀.₄O₁.₉ on 4H-SiC", "family": "amorphous insulators on GaN and silicon carbide", "design": {"channel": "4H-SiC", "host": "Al", "guest": "Ta", "share": 0.4, "nitrogen": 0}, "what": "one cell of amorphous Al₀.₆Ta₀.₄O₁.₉", "formula": "Al23Ta15O72", "method": "Quenched from the melt with the learned potential PET-MAD, which also gave the vibrations, and relaxed with its cell in r²SCAN (our DFT code). The gap with vibrations is from one snapshot, so its difference from the gap at rest is noisy. A gap is at Γ. It passes over one filled level for every 20 anions, and up to as many empty ones that are spread over fewer than ten atoms. The optical permittivity is from r²SCAN in VASP.", "check_against_measurements": {"summary": "Barriers for holes were compared with 18 photoemission values from three groups, mostly of simple oxides on GaN. A change of insulator within one group's values was 0.63 eV off, against 1.03 eV for predicting no change, but among the metal oxides alone it was hardly better than predicting no change. Barriers for electrons failed the same check (1.6 eV off, no better than no change), and oxynitrides, the interface's own dipole and the other properties are unchecked.", "properties": {"barrier for holes": {"bar": "missed, with an error in a change of 0.63 eV, where 0.5 was allowed and predicting no change gives 1.03", "least_change_taken_as_resolved": "0.65 eV"}}, "failed": {"barrier for electrons": "an error in a change of 1.63 eV, against a bar of 0.50 and 1.60 for predicting no change"}}, "known_limit": "Against 12 measured cases on GaN and SiC, ten of this method's conduction edges were within about 0.8 eV, as often high as low. MgO's was about 3 eV too low, and that of an oxide of Al and Ti 1.5 eV too high. So a change in the barrier for electrons between insulators was no better than predicting none.", "caveats": ["By our own rule, a cell is partly crystallised if its cations' strongest Bragg peak is over half a perfect crystal's. Glassy ones have 0.15 to 0.4 of it, and some lie between.", "The hybrid's gaps of these glasses can miss those of real films by about 2 eV either way. Silica's is 9.9 eV against a measured 8.9 (Afanas'ev and Stesmans, 2000), and MgO's barriers on GaN are 2.3 eV for holes and 0.1 for electrons, against a measured 1.2 and 2.8 (Supardan and colleagues, 2019)."], "quench_ps": 13.8, "partly_crystallised": false, "density_g_cm3": 5.132, "optical_permittivity_zz": 3.218, "gap_ev": {"r2scan": 4.241, "hse06": 5.399, "dielectric_dependent_pbe0": 6.757, "dielectric_dependent_pbe0_with_vibrations": 6.379}, "cations": {"Al": {"anions_around": 4.478, "median_bond_angstrom": 1.797}, "Ta": {"anions_around": 5.8, "median_bond_angstrom": 1.962}}, "largest_force_left_ev_angstrom": 0.028, "structure_from_learned_potential": {"lattice_angstrom": [[11.415, 0.0, 0.0], [0.0, 11.415, 0.0], [0.0, 0.0, 11.415]], "sites_fractional": [["Al", 0.9569, 0.257, 0.1943], ["O", 0.8655, 0.1969, 0.3063], ["O", 0.278, 0.6821, 0.1108], ["Ta", 0.5677, 0.3547, 0.5061], ["O", 0.7069, 0.4559, 0.5163], ["Ta", 0.6013, 0.9348, 0.4306], ["O", 0.3424, 0.632, 0.6862], ["O", 0.5669, 0.3162, 0.104], ["O", 0.9482, 0.8617, 0.0381], ["O", 0.4468, 0.2093, 0.2405], ["O", 0.9823, 0.8011, 0.4539], ["O", 0.5225, 0.5573, 0.8434], ["O", 0.1146, 0.8028, 0.1729], ["Ta", 0.1942, 0.3891, 0.8766], ["O", 0.1409, 0.4523, 0.7392], ["Al", 0.745, 0.0201, 0.9201], ["O", 0.097, 0.2499, 0.9205], ["Ta", 0.3515, 0.9982, 0.7702], ["O", 0.3489, 0.3681, 0.8448], ["O", 0.071, 0.9853, 0.325], ["Ta", 0.9218, 0.9371, 0.3933], ["O", 0.8761, 0.2926, 0.0662], ["O", 0.7162, 0.0318, 0.7571], ["Ta", 0.7032, 0.2817, 0.9838], ["O", 0.1486, 0.5893, 0.3049], ["Al", 0.491, 0.4107, 0.8017], ["O", 0.7728, 0.8462, 0.3728], ["Al", 0.9391, 0.2217, 0.9429], ["O", 0.6193, 0.6801, 0.0055], ["Ta", 0.4631, 0.7155, 0.761], ["O", 0.4269, 0.2535, 0.4884], ["O", 0.2901, 0.2734, 0.0647], ["O", 0.6515, 0.0375, 0.3022], ["Al", 0.2721, 0.5079, 0.3616], ["Al", 0.956, 0.6987, 0.5715], ["O", 0.8869, 0.5439, 0.3308], ["Al", 0.802, 0.7936, 0.0268], ["Al", 0.6213, 0.165, 0.7531], ["O", 0.4801, 0.0228, 0.4807], ["O", 0.636, 0.6134, 0.3157], ["O", 0.427, 0.4955, 0.0898], ["O", 0.3154, 0.3778, 0.2889], ["Al", 0.8682, 0.4845, 0.4824], ["O", 0.6512, 0.2746, 0.3669], ["O", 0.6747, 0.9043, 0.5725], ["Ta", 0.7963, 0.2096, 0.4527], ["Al", 0.9715, 0.9435, 0.8995], ["O", 0.2762, 0.0637, 0.6432], ["O", 0.8189, 0.2697, 0.8603], ["O", 0.9975, 0.5433, 0.5472], ["Al", 0.6866, 0.589, 0.6], ["Al", 0.349, 0.2396, 0.3526], ["O", 0.6684, 0.2237, 0.5888], ["Al", 0.4114, 0.3466, 0.1426], ["O", 0.5276, 0.7996, 0.4017], ["O", 0.2594, 0.5079, 0.5192], ["Al", 0.4966, 0.6818, 0.3133], ["O", 0.0469, 0.143, 0.1293], ["O", 0.4808, 0.4773, 0.4404], ["O", 0.8864, 0.9716, 0.2238], ["O", 0.1064, 0.9917, 0.9851], ["Ta", 0.4595, 0.6497, 0.0457], ["Al", 0.2323, 0.9952, 0.3251], ["O", 0.7169, 0.9301, 0.0554], ["O", 0.2582, 0.8671, 0.774], ["O", 0.0373, 0.3703, 0.248], ["O", 0.8897, 0.3289, 0.4981], ["O", 0.3095, 0.079, 0.9135], ["Ta", 0.2079, 0.1335, 0.0366], ["Al", 0.0215, 0.5177, 0.2483], ["O", 0.8135, 0.881, 0.8754], ["O", 0.0047, 0.592, 0.1145], ["O", 0.4737, 0.8818, 0.7342], ["O", 0.3964, 0.7316, 0.912], ["O", 0.4773, 0.1192, 0.7043], ["Al", 0.3936, 0.1194, 0.5601], ["O", 0.026, 0.9213, 0.7634], ["Al", 0.7424, 0.0184, 0.1767], ["Al", 0.4119, 0.5425, 0.5731], ["O", 0.7469, 0.5446, 0.7316], ["Al", 0.1408, 0.5504, 0.6165], ["O", 0.6366, 0.1306, 0.9226], ["Al", 0.1202, 0.805, 0.7602], ["O", 0.4863, 0.7415, 0.1743], ["O", 0.7114, 0.1608, 0.1295], ["O", 0.8611, 0.0542, 0.4931], ["O", 0.2742, 0.118, 0.4038], ["Ta", 0.74, 0.8638, 0.7196], ["O", 0.1014, 0.73, 0.8964], ["O", 0.8351, 0.6676, 0.9394], ["Ta", 0.0454, 0.9537, 0.1412], ["O", 0.8658, 0.7835, 0.6651], ["O", 0.7106, 0.4502, 0.9764], ["O", 0.098, 0.6991, 0.6495], ["O", 0.1795, 0.5122, 0.9774], ["Ta", 0.7077, 0.5853, 0.8877], ["O", 0.8943, 0.0736, 0.9404], ["O", 0.4857, 0.4164, 0.6474], ["Al", 0.2406, 0.7267, 0.2651], ["O", 0.2762, 0.8542, 0.3381], ["O", 0.3555, 0.6338, 0.3347], ["Al", 0.5998, 0.2142, 0.2244], ["O", 0.8031, 0.7278, 0.1718], ["O", 0.643, 0.7438, 0.7805], ["O", 0.2332, 0.0331, 0.1674], ["Ta", 0.1268, 0.6658, 0.0397], ["O", 0.5977, 0.3085, 0.8292], ["O", 0.8049, 0.6438, 0.507], ["Ta", 0.7795, 0.6797, 0.3206], ["O", 0.5407, 0.6403, 0.6043]]}, "structure_after_r2scan": {"lattice_angstrom": [[11.01, -0.026, 0.259], [-0.026, 11.362, 0.021], [0.259, 0.021, 11.612]], "sites_fractional": [["Al", 0.9548, 0.2549, 0.1761], ["O", 0.8719, 0.2036, 0.3019], ["O", 0.2739, 0.6758, 0.1082], ["Ta", 0.5638, 0.3514, 0.5212], ["O", 0.6932, 0.4666, 0.5254], ["Ta", 0.5986, 0.9187, 0.4304], ["O", 0.3241, 0.6084, 0.7118], ["O", 0.5724, 0.3286, 0.1145], ["O", 0.9434, 0.8541, 0.0297], ["O", 0.4447, 0.2199, 0.248], ["O", 0.9959, 0.8185, 0.4624], ["O", 0.5181, 0.5564, 0.8597], ["O", 0.1126, 0.8053, 0.1714], ["Ta", 0.1756, 0.395, 0.8709], ["O", 0.1158, 0.4503, 0.7375], ["Al", 0.7451, 0.0107, 0.9277], ["O", 0.0951, 0.2455, 0.911], ["Ta", 0.3961, 0.0161, 0.7702], ["O", 0.3355, 0.3658, 0.8462], ["O", 0.0749, 0.987, 0.3076], ["Ta", 0.925, 0.9433, 0.3939], ["O", 0.8751, 0.2746, 0.0432], ["O", 0.7364, 0.0402, 0.7621], ["Ta", 0.698, 0.2825, 0.9964], ["O", 0.1366, 0.5912, 0.3075], ["Al", 0.4847, 0.4117, 0.8135], ["O", 0.7803, 0.8517, 0.3771], ["Al", 0.9343, 0.2087, 0.9124], ["O", 0.632, 0.6913, 0.995], ["Ta", 0.4455, 0.7197, 0.7602], ["O", 0.4238, 0.2326, 0.4915], ["O", 0.2943, 0.2736, 0.0692], ["O", 0.6421, 0.0321, 0.3149], ["Al", 0.2578, 0.511, 0.3707], ["Al", 0.9516, 0.7178, 0.5765], ["O", 0.8779, 0.5538, 0.3371], ["Al", 0.7796, 0.7825, 0.0251], ["Al", 0.6676, 0.1874, 0.7684], ["O", 0.4494, 0.9761, 0.4784], ["O", 0.6298, 0.5737, 0.2937], ["O", 0.425, 0.4963, 0.0937], ["O", 0.2978, 0.3794, 0.2976], ["Al", 0.8567, 0.5015, 0.4896], ["O", 0.6536, 0.2778, 0.3766], ["O", 0.6687, 0.9291, 0.5688], ["Ta", 0.8079, 0.2203, 0.4521], ["Al", 0.9991, 0.9336, 0.8976], ["O", 0.2947, 0.0674, 0.656], ["O", 0.8108, 0.2549, 0.8356], ["O", 0.9849, 0.5602, 0.5551], ["Al", 0.6741, 0.6064, 0.6191], ["Al", 0.343, 0.2478, 0.3612], ["O", 0.6827, 0.2339, 0.5946], ["Al", 0.4039, 0.3516, 0.1509], ["O", 0.5771, 0.7612, 0.3863], ["O", 0.2446, 0.5115, 0.5251], ["Al", 0.4986, 0.661, 0.3004], ["O", 0.0543, 0.1383, 0.1261], ["O", 0.4633, 0.4616, 0.4536], ["O", 0.8811, 0.975, 0.2223], ["O", 0.1194, 0.9848, 0.9877], ["Ta", 0.4621, 0.6476, 0.0392], ["Al", 0.2379, 0.9908, 0.306], ["O", 0.7105, 0.9321, 0.0657], ["O", 0.3148, 0.8413, 0.7338], ["O", 0.0259, 0.3793, 0.2156], ["O", 0.8974, 0.3472, 0.4875], ["O", 0.3269, 0.0731, 0.9125], ["Ta", 0.2199, 0.1313, 0.0356], ["Al", 0.0094, 0.5246, 0.2426], ["O", 0.7719, 0.8637, 0.8796], ["O", 0.9936, 0.6064, 0.1163], ["O", 0.5228, 0.892, 0.7624], ["O", 0.3958, 0.7375, 0.9176], ["O", 0.5136, 0.1253, 0.7383], ["Al", 0.3567, 0.0919, 0.5208], ["O", 0.0622, 0.9284, 0.7625], ["Al", 0.7321, 0.0174, 0.1843], ["Al", 0.3957, 0.5332, 0.5866], ["O", 0.7548, 0.5309, 0.7269], ["Al", 0.126, 0.5571, 0.6254], ["O", 0.646, 0.1311, 0.9394], ["Al", 0.1552, 0.808, 0.7503], ["O", 0.49, 0.7337, 0.1691], ["O", 0.7084, 0.164, 0.1456], ["O", 0.8781, 0.0681, 0.4923], ["O", 0.2651, 0.1125, 0.3978], ["Ta", 0.7179, 0.8768, 0.7227], ["O", 0.1235, 0.7481, 0.892], ["O", 0.8483, 0.6624, 0.9306], ["Ta", 0.0369, 0.9504, 0.1357], ["O", 0.8581, 0.809, 0.6641], ["O", 0.7281, 0.4497, 0.9744], ["O", 0.098, 0.7085, 0.6513], ["O", 0.1636, 0.5189, 0.9713], ["Ta", 0.7187, 0.5806, 0.8792], ["O", 0.9035, 0.0577, 0.9298], ["O", 0.4791, 0.4108, 0.6612], ["Al", 0.2369, 0.7229, 0.2601], ["O", 0.2841, 0.8513, 0.325], ["O", 0.3504, 0.6301, 0.3329], ["Al", 0.6021, 0.2312, 0.2379], ["O", 0.7854, 0.7303, 0.1781], ["O", 0.6409, 0.7166, 0.7464], ["O", 0.2603, 0.0383, 0.1597], ["Ta", 0.1218, 0.6756, 0.0347], ["O", 0.5947, 0.3143, 0.8507], ["O", 0.7894, 0.6589, 0.5117], ["Ta", 0.7542, 0.6778, 0.3238], ["O", 0.5158, 0.6404, 0.6023]]}, "run_times": ["r²SCAN and HSE06 on the channel's crystal in our DFT code (8 atoms): 8 s on 16 vCPUs (Intel Xeon).", "melt, quench and vibrations of the glass with PET-MAD, 6 runs (110 atoms): 2,132 to 2,252 s each on 4 vCPUs (AMD EPYC).", "r²SCAN relaxation of the glass in our DFT code, 6 runs (110 atoms): 205 to 323 s each on 16 vCPUs (AMD EPYC, Intel Xeon).", "levels of the glass in our DFT code, once with HSE06 and twice with dielectric-dependent PBE0, 6 runs (110 atoms): 183 to 778 s each on 16 vCPUs (AMD EPYC, Intel Xeon).", "melt and quench of the insulator on the channel with PET-MAD, 10 runs (284 atoms): 673 to 5,491 s each on 16 vCPUs (AMD EPYC, Intel Xeon).", "r²SCAN relaxation of the stack in our DFT code, 10 runs (380 atoms): 177 to 389 s each on 16 vCPUs (AMD EPYC, Intel Xeon)."]}